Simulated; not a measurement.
{"title": "Diffusion of Co through TiSi, by Ti vacancies", "series": ["Co in silicides, on a metal's site", "Guests in TiSi, on the Ti site"], "method": "Plane-wave PAW DFT in our DFT code, in a neutral periodic cell of the ideal crystal, of fixed size, at 0 K, with no zero-point energy or spin–orbit coupling. The learned potential PET-MAD-S 1.6 proposed starting structures, and gives none of the values. r²SCAN relaxed them with quicker settings: a 2×2×2 k-mesh, a smearing of 0.2 eV, coarser grids, larger cores for a host's late metals, and plane waves that fade out around 390 eV. r²SCAN's energies are single points at those structures, on a 6×6×5 mesh (interpolated from a coarser one) with that cutoff at 510 eV and a search for lower electronic and magnetic states, and are extrapolated from a smearing of 0.1 eV to none. PBEsol, RPBE and optB86b-vdW gave single points on the coarse mesh, with spin only where r²SCAN has moments and with those structures stretched to each one's own lattice, and take r²SCAN's correction for the mesh.", "search": "The potential found 19 forms and tried 72 paths between them. r²SCAN then made 15 relaxations, screened the saddles that could matter by single points, and made 11 climbing-image elastic bands, from bent starts. No saddle's vibrations were calculated. The search allows one vacancy, within 5.8 Å of the guest, and at most one host atom on a wrong site, so it leaves out clusters of vacancies. This is diffusion through the perfect lattice, while in a real film grain boundaries are often much faster.", "definitions": "The migration barrier is the highest saddle of the lowest path found on which the guest can travel without end, over the defect's lowest form. The pair has to travel as a whole, so the vacancy must also get round the guest, or leave it and come back. A binding energy is positive where the two attract. The activation energies are the highest saddle over the lone guest on its site, with and without the cost of making the vacancy, and hold at low temperature while few guests are paired. But where a vacancy costs less than the binding energy, most guests on these sites are paired in equilibrium, so the one with equilibrium vacancies counts from the pair, and equals the migration barrier. Clusters aren't allowed for. A guest that prefers another sort of site has to pay that difference too. A removed host atom goes to a reservoir at either of two limits. Each is where the host meets that pure element (hexagonal close-packed Ti; diamond-cubic Si) or, if that comes first, where the other element's vacancies cost nothing. Each method has its own limits, which are named as in r²SCAN. These are outer bounds, which ignore antisites, the host's other compounds and any that the guest would form. A relaxation volume is by how much the defect would swell the crystal at a fixed shape (which the bulk modulus also assumes), and directions are on the conventional cell's three axes.", "known_errors": "Against measurements, the main method's activation energies with equilibrium vacancies, taken at a pure element's chemical potential or midway between the two and not at these records' narrower limits, were 51% off on average (2.25 eV, and at worst 101% too high, for Mo in MoSi₂) for 10 cases in TiC, ZrC, NbC, NiAl, MoSi₂, TiSi₂, CoSi₂ and TiN, and 9 were too high. That misses our mark for the values. The other functionals erred alike. The cell's size and the search's limits explain a part. The rest, which wasn't tested, is probably that real samples are off stoichiometry, and diffuse by clusters of defects or along boundaries. So diffusion in a real film may be many decades faster. The barrier wasn't checked apart from the other terms. In tests, a final mesh 1.6 times as dense moved 9 barriers by 0.01 eV on average (0.4% of their size, and 0.03 eV at most), and 21 vacancies' formation energies by 0.03 eV on average (1.4% of their size, and 0.13 eV at most). Cells of twice the size moved 14 barriers by 0.09 eV on average (3.0% of their size, and 0.39 eV at most), and 12 vacancies' formation energies by 0.07 eV on average (2.3% of their size, and 0.29 eV at most). VASP in our DFT code's place moved 7 barriers by 0.01 eV on average (0.3% of their size, and 0.02 eV at most), and 4 vacancies' formation energies by 0.01 eV on average (0.3% of their size, and 0.02 eV at most). The search can miss a lower path or form. Of 53 routes that a test searched again, twice as hard and with other potentials, 4 ended with a saddle or a resting form over 0.1 eV lower, and 2 with one that much higher, by up to 23% of the barrier. Binding energies are less sure in proportion. The denser mesh moved 7 of them by 0.03 eV on average (9% of their size, and 0.06 eV at most), and the larger cells moved 10 by 0.04 eV (10%, and 0.14 eV at most).", "host": {"name": "TiSi", "structure": "FeB type", "space_group": "Pnma (62)", "r²SCAN lattice constants, Å": [6.507, 3.631, 4.99], "r²SCAN bulk modulus, GPa": 155, "supercell": "96 sites, at least 11.91 Å from their images", "formation energy, eV per atom": {"r²SCAN": -0.8, "PBEsol": -0.85, "RPBE": -0.74, "optB86b-vdW": -0.77}, "r²SCAN mean Bader charges, e": {"Ti": 1.26, "Si": -1.26}, "r²SCAN chemical potentials, in eV from the pure elements'": {"Ti-rich": {"Ti": 0.0, "Si": -1.61}, "Si-rich": {"Ti": -1.61, "Si": 0.0}}}, "values": {"migration barrier, eV": {"r²SCAN": 3.21, "PBEsol": 3.22, "RPBE": 3.0, "optB86b-vdW": 3.14}, "vacancy's formation energy, eV": {"against pure Ti": {"r²SCAN": 3.43, "PBEsol": 3.44, "RPBE": 3.09, "optB86b-vdW": 3.26}, "Ti-rich": {"r²SCAN": 3.43, "PBEsol": 3.44, "RPBE": 3.09, "optB86b-vdW": 3.26}, "Si-rich": {"r²SCAN": 1.82, "PBEsol": 1.74, "RPBE": 1.61, "optB86b-vdW": 1.71}}, "activation energy with equilibrium vacancies, eV": {"Ti-rich": {"r²SCAN": 6.26, "PBEsol": 6.26, "RPBE": 5.72, "optB86b-vdW": 5.99}, "Si-rich": {"r²SCAN": 4.65, "PBEsol": 4.55, "RPBE": 4.24, "optB86b-vdW": 4.44}}, "binding energy of the lowest pair, eV": {"r²SCAN": 0.38, "PBEsol": 0.41, "RPBE": 0.38, "optB86b-vdW": 0.41}, "activation energy at a fixed concentration of vacancies, eV": {"r²SCAN": 2.83, "PBEsol": 2.81, "RPBE": 2.63, "optB86b-vdW": 2.73}, "r²SCAN binding energy of a pair 5.02 Å apart, partly with the quicker settings, eV": 0.07, "the path's highest hop that moves the guest": {"in which": "the guest moves 3.19 Å", "its top over the lowest pair, eV": {"r²SCAN": 1.23, "PBEsol": 1.44, "RPBE": 1.26, "optB86b-vdW": 1.35}}, "directions": "That barrier is for travel along [0 1 0] or any equivalent. A vacancy that goes further than 5.8 Å from the guest wasn't tried, and might open more directions at that barrier.", "migration barrier in all three dimensions (an upper bound), eV": {"r²SCAN": 3.68, "PBEsol": 3.71, "RPBE": 3.42, "optB86b-vdW": 3.6}, "agreement": "r²SCAN, PBEsol, RPBE and optB86b-vdW put the migration barrier from 3.00 to 3.22 eV, a spread of 7% of r²SCAN's value."}, "rates": {"about": "Each is log₁₀ of a rate in s⁻¹, as ν exp(−E/kT) with that functional's energy. ν is 5.5 THz, the frequency in a sine-shaped well of the limiting hop's r²SCAN height, length and mass. That leaves out the entropy and the number of equivalent hops, which can add two or more decades, and an error of 0.1 eV is 0.75 decades at 400 °C.", "one pair's passages over the highest saddle": {"100 °C": {"r²SCAN": -30.6, "PBEsol": -30.8, "RPBE": -27.8, "optB86b-vdW": -29.6}, "400 °C": {"r²SCAN": -11.3, "PBEsol": -11.4, "RPBE": -9.7, "optB86b-vdW": -10.7}, "800 °C": {"r²SCAN": -2.3, "PBEsol": -2.4, "RPBE": -1.4, "optB86b-vdW": -2.0}}}, "the lowest form, in r²SCAN": {"form": "The guest is on a site of Ti, 0.08 Å from its centre. Empty site: Ti (3.2 Å from the guest).", "guest's nearest atoms' distances, Å": {"Si": [2.44, 2.46, 2.46, 2.48, 2.52, 2.66, 2.7]}, "guest's Bader charge, e": -0.05, "guest's Bader volume, Å³": 13.3, "guest's moment, μB": 0.99, "relaxation volume, Å³": -7.8, "atoms around the guest (x y z from it, Å)": "Si 1.68 1.77 0.08; Si -0.99 0.04 -2.25; Si 1.66 -1.82 0.09; Si -1.44 1.75 1.01; Si -1.41 -1.80 1.07; Si 2.29 -0.02 -1.36; Si -0.90 -0.01 2.54; Ti 0.87 -1.83 -2.49; Ti 0.90 1.79 2.51; Ti 0.90 1.82 -2.50; Ti 0.90 -1.85 2.51; Ti -2.38 -1.86 -1.27; Ti 3.16 -0.03 1.23"}, "the highest saddle, in r²SCAN": {"on a hop in which": "an atom of Ti moves 3.23 Å", "that atom's nearest atoms' distances, Å": {"Si": [2.32, 2.33, 2.97, 3.0, 3.0], "Ti": [2.91, 2.99, 2.99]}, "guest's nearest atoms' distances, Å": {"Si": [2.44, 2.46, 2.46, 2.51, 2.53, 2.63, 2.65]}, "guest's Bader charge, e": -0.04, "guest's Bader volume, Å³": 13.1, "guest's moment, μB": 1.09, "relaxation volume, Å³": -1.3, "guest's moment in the other methods, μB": {"PBEsol": 0.0, "RPBE": 0.0, "optB86b-vdW": 0.0}, "atoms around the guest (x y z from it, Å)": "Si -1.36 1.78 0.97; Si 1.70 1.77 -0.01; Si -1.35 -1.79 1.00; Si -0.67 0.09 -2.41; Si 1.68 -1.89 0.08; Si -0.86 0.00 2.49; Si 2.37 -0.13 -1.18; Ti 0.94 1.81 2.43; Ti -2.28 -1.78 -1.37; Ti 0.93 -1.83 2.48; Ti 0.94 -1.85 -2.52; Ti -2.33 1.83 -1.39; Ti -3.25 0.00 1.08; Ti 3.20 -0.03 1.21"}, "path": {"about": "Energies here are r²SCAN's with the quicker settings, over form A, which is the lowest with the final ones. These hops can be repeated without end, and each round advances the guest by 3.63 Å along [0 1 0] on average.", "forms": {"A": {"energy, eV": 0.0, "form": "The guest is on a site of Ti, 0.08 Å from its centre. Empty site: Ti (3.2 Å from the guest)."}, "B": {"energy, eV": 0.08, "form": "The guest is on a site of Ti, 0.07 Å from its centre. Empty site: Ti (3.2 Å from the guest)."}, "C": {"energy, eV": 0.26, "form": "The guest is on a site of Ti, 0.08 Å from its centre. Empty site: Ti (5.0 Å from the guest)."}, "D": {"energy, eV": 0.09, "form": "The guest is on a site of Ti, 0.04 Å from its centre. Empty site: Ti (3.2 Å from the guest)."}, "E": {"energy, eV": 0.21, "form": "The guest is on a site of Ti, 0.1 Å from its centre. Empty site: Ti (3.4 Å from the guest)."}}, "hops": [{"from": "B", "to": "C", "in which": "an atom of Ti moves 3.23 Å", "top, eV": 3.18}, {"from": "C", "to": "B", "in which": "an atom of Ti moves 3.23 Å", "top, eV": 3.18}, {"from": "B", "to": "D", "in which": "the guest moves 3.19 Å", "top, eV": 1.23}, {"from": "D", "to": "E", "in which": "an atom of Ti moves 3.24 Å", "top, eV": 3.07}, {"from": "E", "to": "D", "in which": "an atom of Ti moves 3.24 Å", "top, eV": 3.07}, {"from": "D", "to": "B", "in which": "the guest moves 3.19 Å", "top, eV": 1.23}]}, "run_times": ["r²SCAN relaxation of the perfect supercell, in our DFT code (96 atoms): 67 s on 16 vCPUs (AMD EPYC).", "r²SCAN single points at the full cutoff, on the fine mesh with a search for lower electronic states, and on the coarse mesh, in our DFT code, 11 runs (95 to 96 atoms): 26 to 38 s each on one H100.", "single points in PBEsol, RPBE, optB86b-vdW, in our DFT code, 4 runs (95 to 96 atoms): 10 to 163 s each on one H100.", "relaxations of a reference crystal or molecule in each functional, in our DFT code, 8 runs (2 to 8 atoms): 6 to 78 s each on 8 vCPUs (AMD EPYC).", "a search for forms and paths with the learned potential PET-MAD-S 1.6, which only proposes structures (95 atoms): 630 s on 8 vCPUs (AMD EPYC).", "a stretch of the search for the lowest path, which is many r²SCAN relaxations and elastic bands, in our DFT code (95 atoms): 514 s on one H100.", "a search for single sites' forms with the learned potential PET-MAD-S 1.6, which only proposes structures, 2 runs (95 to 96 atoms): 121 to 288 s each on 4 vCPUs (AMD EPYC, Intel Xeon).", "r²SCAN relaxations of one site, in our DFT code, 2 runs (95 to 96 atoms): 77 to 255 s each on 8 vCPUs (AMD EPYC)."]}